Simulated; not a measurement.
{"formula": "Ba2Ag2ZnO2Se2", "space_group": "Cmce", "property": "infrared spectrum", "method": {"name": "r²SCAN, from the harmonic vibrations at Γ and the Born charges", "program": "dft", "known_error": "In our tests of r²SCAN on 200 measured infrared and Raman lines of 41 crystals, half of the frequencies were within 1.6% and nine in ten within 7%, soft ones worst, but no intensity was compared with a measurement."}, "notes": ["By symmetry, the optical modes are 5Ag + 7B1g + 6B2g + 6B3g, seen in Raman spectra alone; 9B1u + 8B2u + 5B3u, seen in infrared spectra alone; and 5Au, seen in neither.", "Only a few kinds of bond are examined in naming a mode's motion, so it may also stretch others.", "The lines are at their harmonic, transverse frequencies, and a negative one is imaginary. Stability away from Γ wasn't calculated. Intensities are areas, averaged over directions and for a mole of the formula as it's written. A relative one has the largest as 100, and is null where symmetry forbids the line. Brackets give the direction of the field that is absorbed. Only the main shares of the kinetic energy are given.", "The remaining notes are on the crystal's structure and ground state.", "r²SCAN puts Cu's and Ag's filled d levels too high, so such a compound's gap is typically 0.6 to 1.1 eV too narrow, and can close."], "caution": "Some of these results are doubtful; see the notes after them.", "structure": {"cell": {"a": 20.159, "b": 6.063, "c": 6.063}, "sites": [["Ag", "8e", 0.25, 0.2476, 0.25], ["Ba", "8d", 0.4131, 0, 0], ["Zn", "4a", 0, 0, 0], ["O", "8f", 0, 0.2156, 0.2156], ["Se", "8d", 0.163, 0, 0]], "relaxed_in": "r²SCAN", "starting_structure": "a calculated one from the Materials Project"}, "values": {"infrared_active_lines": 22, "strongest_line_cm-1": null, "as_calculated_for_the_unstable_structure": {"strongest_line_cm-1": 316, "its_intensity_km_per_mol": 985, "total_intensity_km_per_mol": 3727, "highest_polar_longitudinal_frequency_cm-1": 609, "lines": [{"frequency_cm-1": -37, "symmetry": "B1u (∥ c)", "relative_intensity": 7, "raman_active": false, "kinetic_energy": "Zn 58%, Ba 32%"}, {"frequency_cm-1": -35, "symmetry": "B2u (∥ b)", "relative_intensity": 8, "raman_active": false, "kinetic_energy": "Zn 60%, Ba 33%"}, {"frequency_cm-1": 45, "symmetry": "B3u (∥ a)", "relative_intensity": 0, "raman_active": false, "kinetic_energy": "Ag 100%", "motion": "stretches Ag–Se"}, {"frequency_cm-1": 45, "symmetry": "Ag", "relative_intensity": null, "raman_active": true, "kinetic_energy": "Ag 100%", "motion": "stretches Ag–Se"}, {"frequency_cm-1": 48, "symmetry": "B1u (∥ c)", "relative_intensity": 1, "raman_active": false, "kinetic_energy": "Ag 67%, Ba 22%"}, {"frequency_cm-1": 48, "symmetry": "B2u (∥ b)", "relative_intensity": 1, "raman_active": false, "kinetic_energy": "Ag 66%, Ba 23%"}, {"frequency_cm-1": 55, "symmetry": "B1g", "relative_intensity": null, "raman_active": true, "kinetic_energy": "Ag 80%"}, {"frequency_cm-1": 57, "symmetry": "B2g", "relative_intensity": null, "raman_active": true, "kinetic_energy": "Ag 37%, Ba 35%, Se 28%"}, {"frequency_cm-1": 57, "symmetry": "B1u (∥ c)", "relative_intensity": 0, "raman_active": false, "kinetic_energy": "Ag 87%"}, {"frequency_cm-1": 57, "symmetry": "B1g", "relative_intensity": null, "raman_active": true, "kinetic_energy": "Ag 41%, Ba 32%, Se 26%"}, {"frequency_cm-1": 65, "symmetry": "Au", "relative_intensity": null, "raman_active": false, "kinetic_energy": "Ag 56%, Se 29%"}, {"frequency_cm-1": 66, "symmetry": "B3u (∥ a)", "relative_intensity": 11, "raman_active": false, "kinetic_energy": "Zn 32%, Ag 23%, Se 22%"}, {"frequency_cm-1": 67, "symmetry": "B3g", "relative_intensity": null, "raman_active": true, "kinetic_energy": "Ag 67%, Se 33%"}, {"frequency_cm-1": 69, "symmetry": "B3g", "relative_intensity": null, "raman_active": true, "kinetic_energy": "Ag 100%", "motion": "stretches Ag–Se"}, {"frequency_cm-1": 78, "symmetry": "Au", "relative_intensity": null, "raman_active": false, "kinetic_energy": "Ba 86%"}, {"frequency_cm-1": 82, "symmetry": "B2g", "relative_intensity": null, "raman_active": true, "kinetic_energy": "Ba 56%, Ag 42%"}, {"frequency_cm-1": 82, "symmetry": "B1g", "relative_intensity": null, "raman_active": true, "kinetic_energy": "Ba 56%, Ag 43%"}, {"frequency_cm-1": 96, "symmetry": "B2g", "relative_intensity": null, "raman_active": true, "kinetic_energy": "Ba 93%"}, {"frequency_cm-1": 97, "symmetry": "B1g", "relative_intensity": null, "raman_active": true, "kinetic_energy": "Ba 90%"}, {"frequency_cm-1": 105, "symmetry": "B1u (∥ c)", "relative_intensity": 15, "raman_active": false, "kinetic_energy": "Se 76%", "motion": "stretches Ag–Se"}, {"frequency_cm-1": 106, "symmetry": "B2u (∥ b)", "relative_intensity": 15, "raman_active": false, "kinetic_energy": "Se 76%", "motion": "stretches Ag–Se"}, {"frequency_cm-1": 106, "symmetry": "Au", "relative_intensity": null, "raman_active": false, "kinetic_energy": "Zn 90%", "motion": "shifts ZnO₂ groups"}, {"frequency_cm-1": 108, "symmetry": "B3u (∥ a)", "relative_intensity": 2, "raman_active": false, "kinetic_energy": "Zn 55%, Ba 40%"}, {"frequency_cm-1": 117, "symmetry": "B3g", "relative_intensity": null, "raman_active": true, "kinetic_energy": "Ba 99%"}, {"frequency_cm-1": 120, "symmetry": "B3u (∥ a)", "relative_intensity": 31, "raman_active": false, "kinetic_energy": "Se 50%, Ag 45%", "motion": "stretches Ag–Se"}, {"frequency_cm-1": 132, "symmetry": "B1u (∥ c)", "relative_intensity": 5, "raman_active": false, "kinetic_energy": "Ba 45%, Zn 38%"}, {"frequency_cm-1": 132, "symmetry": "B2u (∥ b)", "relative_intensity": 5, "raman_active": false, "kinetic_energy": "Ba 47%, Zn 39%"}, {"frequency_cm-1": 132, "symmetry": "Ag", "relative_intensity": null, "raman_active": true, "kinetic_energy": "Ba 65%, Se 35%"}, {"frequency_cm-1": 137, "symmetry": "B1g", "relative_intensity": null, "raman_active": true, "kinetic_energy": "Se 72%, Ag 20%", "motion": "stretches Ag–Se"}, {"frequency_cm-1": 137, "symmetry": "B2g", "relative_intensity": null, "raman_active": true, "kinetic_energy": "Se 71%, Ag 21%", "motion": "stretches Ag–Se"}, {"frequency_cm-1": 142, "symmetry": "Au", "relative_intensity": null, "raman_active": false, "kinetic_energy": "Se 57%, Ag 33%", "motion": "stretches Ag–Se"}, {"frequency_cm-1": 145, "symmetry": "B1u (∥ c)", "relative_intensity": 7, "raman_active": false, "kinetic_energy": "Se 63%", "motion": "stretches Ag–Se"}, {"frequency_cm-1": 145, "symmetry": "B3g", "relative_intensity": null, "raman_active": true, "kinetic_energy": "Se 66%, Ag 34%", "motion": "stretches Ag–Se"}, {"frequency_cm-1": 147, "symmetry": "B1g", "relative_intensity": null, "raman_active": true, "kinetic_energy": "Se 81%", "motion": "stretches Ag–Se"}, {"frequency_cm-1": 147, "symmetry": "B2u (∥ b)", "relative_intensity": 13, "raman_active": false, "kinetic_energy": "Se 53%, Zn 19%, O 15%"}, {"frequency_cm-1": 152, "symmetry": "B2g", "relative_intensity": null, "raman_active": true, "kinetic_energy": "Se 93%", "motion": "stretches Ag–Se"}, {"frequency_cm-1": 156, "symmetry": "B1u (∥ c)", "relative_intensity": 16, "raman_active": false, "kinetic_energy": "Ba 48%, Zn 21%, O 16%"}, {"frequency_cm-1": 158, "symmetry": "B2u (∥ b)", "relative_intensity": 10, "raman_active": false, "kinetic_energy": "Ba 39%, Se 37%"}, {"frequency_cm-1": 166, "symmetry": "Ag", "relative_intensity": null, "raman_active": true, "kinetic_energy": "Se 65%, Ba 35%", "motion": "stretches Ag–Se"}, {"frequency_cm-1": 187, "symmetry": "Ag", "relative_intensity": null, "raman_active": true, "kinetic_energy": "O 100%", "motion": "turns ZnO₂ groups"}, {"frequency_cm-1": 207, "symmetry": "B1g", "relative_intensity": null, "raman_active": true, "kinetic_energy": "O 99%", "motion": "turns ZnO₂ groups"}, {"frequency_cm-1": 207, "symmetry": "B2g", "relative_intensity": null, "raman_active": true, "kinetic_energy": "O 99%", "motion": "turns ZnO₂ groups"}, {"frequency_cm-1": 217, "symmetry": "Au", "relative_intensity": null, "raman_active": false, "kinetic_energy": "O 86%", "motion": "bends ZnO₂ groups"}, {"frequency_cm-1": 283, "symmetry": "B1u (∥ c)", "relative_intensity": 34, "raman_active": false, "kinetic_energy": "O 83%, Zn 17%", "motion": "bends ZnO₂ groups"}, {"frequency_cm-1": 283, "symmetry": "B2u (∥ b)", "relative_intensity": 34, "raman_active": false, "kinetic_energy": "O 83%, Zn 17%", "motion": "bends ZnO₂ groups"}, {"frequency_cm-1": 316, "symmetry": "B3u (∥ a)", "relative_intensity": 100, "raman_active": false, "kinetic_energy": "O 89%", "motion": "bends ZnO₂ groups"}, {"frequency_cm-1": 367, "symmetry": "B3g", "relative_intensity": null, "raman_active": true, "kinetic_energy": "O 100%", "motion": "turns ZnO₂ groups"}, {"frequency_cm-1": 402, "symmetry": "Ag", "relative_intensity": null, "raman_active": true, "kinetic_energy": "O 100%", "motion": "stretches Zn–O symmetrically"}, {"frequency_cm-1": 581, "symmetry": "B3g", "relative_intensity": null, "raman_active": true, "kinetic_energy": "O 100%", "motion": "stretches Zn–O symmetrically"}, {"frequency_cm-1": 596, "symmetry": "B2u (∥ b)", "relative_intensity": 30, "raman_active": false, "kinetic_energy": "O 71%, Zn 29%", "motion": "stretches Zn–O antisymmetrically"}, {"frequency_cm-1": 596, "symmetry": "B1u (∥ c)", "relative_intensity": 30, "raman_active": false, "kinetic_energy": "O 71%, Zn 29%", "motion": "stretches Zn–O antisymmetrically"}]}}, "ground_state": {"method": "r²SCAN", "program": "dft", "energy_above_hull_meV_per_atom": 21, "magnetic_order": "none"}, "notes_on_the_results": {"notes": ["No line or strength counts as a value, since the structure is unstable.", "The Born charges, as means over directions and each element's atoms, are 1.08 for Ag, 2.92 for Ba, 2.18 for Zn, −2.69 for O and −2.40 for Se.", "An imaginary frequency means that in r²SCAN the crystal would distort along that vibration. Moving the atoms along the vibration at 37i cm⁻¹ would lower the space group to Cmc2_1."]}, "run_times": {"this_property": ["r²SCAN DFPT Γ-point phonons, permittivity and Born charges with their ground state (18 atoms, 48 k-points, further k-points of its own for the field's response): 3.7 min on 4 vCPUs (AMD EPYC 9R45).", "r²SCAN DFPT Γ-point phonons with their ground state (18 atoms, 200 k-points): 84 s on 16 vCPUs (AMD EPYC 9R45).", "Together these used 37 vCPU-minutes."]}}